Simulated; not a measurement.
{"formula": "La2SiAt2", "space_group": "P-3m1", "property": "refractive index and optical absorption", "method": {"name": "r²SCAN with spin–orbit coupling, by independent particles, with the shift that would give HSE06's gap without the coupling, and without excitons, local fields or phonons", "program": "dft", "known_error": "In our tests it missed 15 measured gaps of compounds of Tl, Pb or Bi by 0.4 eV on average, mostly too low, and eight refractive indices were 4% too high."}, "notes": ["Each transition is smeared by 0.1 eV, which limits how well an onset is placed.", "Local fields would lower the index and the absorption most for light polarised perpendicular to its layers. In our tests on four layered semiconductors, that index less the one within the layers was 0.2 to 0.6 too high, so a large birefringence may be half the real one, and a small one many times too small or of the wrong sign. r²SCAN misplaces the f levels of La, so the transitions from or to them are unreliable.", "The remaining notes are on the crystal's structure and ground state.", "Nearly all the compounds of At from which the hull is built are copies of like elements' compounds, so a missing competing phase is likelier than usual.", "Spin–orbit coupling, left out unless a result names it, is strong in At. In our r²SCAN tests it raised four astatides' formation energies by 0.2 eV per At atom, lowered KAtF₄'s by as much, and narrowed the astatides' gaps by up to 0.9 eV.", "The ground state's two gaps alone don't show whether spin–orbit coupling has inverted the bands.", "With spin–orbit coupling a gap in r²SCAN+rVV10 is usually too narrow, unless the bands are inverted, so it needn't be nearer the real one than the gap without."], "caution": "Some of these results are doubtful; see the notes after them.", "values": {"refractive_index_at_long_wavelengths": 3.59, "electronic_permittivity": 12.9, "refractive_index_at_589_nm": 2.37, "refractive_index_at_589_nm_by_polarisation": {"across c": 2.04, "along c": 2.94}, "birefringence_at_long_wavelengths": 0.848, "birefringence_at_589_nm": 0.9, "abbe_number": null, "onset_of_direct_absorption_at_1_per_μm_eV": 0.62, "onset_above_band_gap_eV": 0.28, "onset_of_direct_absorption_at_10_per_μm_eV": 0.74, "direct_absorption_at_589_nm_per_μm": 18, "efficiency_of_an_ideal_solar_cell_0.5_μm_thick_by_direct_absorption_percent": 6.1}, "structure": {"cell": {"a": 4.482, "c": 11.177}, "sites": [["La", "2d", "1/3", "2/3", 0.1494], ["Si", "1a", 0, 0, 0], ["At", "2d", "1/3", "2/3", 0.6548]], "relaxed_in": "r²SCAN+rVV10", "starting_structure": "a guess, made by putting other elements into another crystal's structure, with its cell estimated from like compounds, by learned potentials and a fit to DFT's volumes"}, "ground_state": {"method": "r²SCAN+rVV10", "program": "dft", "energy_above_hull_meV_per_atom": 7, "magnetic_order": "none"}, "notes_on_the_results": {"notes": ["Every transition is moved up by 0.16 eV, which without the coupling would make the least direct gap 0.68 eV, as in HSE06. The coupling narrows r²SCAN's least direct gap by 0.06 eV, to 0.46 eV, which the shift makes 0.62 eV. It narrows r²SCAN's band gap by 0.23 eV, and the same change turns the 0.57 eV in HSE06 into 0.34 eV.", "Some polarisation reaches 1 per μm at 0.62 eV, and at 0.90 eV all of them do, a spread of 0.28 eV. By axis, it is first reached at 0.62 eV across c and 0.90 eV along c.", "Up to 8 eV, the mean ε₂, smoothed by 0.1 eV, has peaks of 11 at 0.8 eV, 6.7 at 3.3 eV, 7.7 at 4.2 eV and 7.3 at 5.9 eV.", "Light of 589 nm lies above the direct gap, so the index there is the real part of a complex one, which we haven't tested and which can change fast with the wavelength. The mean index rises by 0.2199 from 656 to 486 nm, for an Abbe number of 6.2, which doesn't count, since the crystal absorbs at or near those wavelengths.", "Sunlight (AM1.5G) offers 68.1 mA/cm² above the band gap of 0.34 eV, of which a film 500 nm thick on a mirror, with no reflection at its front, absorbs 61.5 by direct transitions. With only the radiative loss of a perfect absorber with that gap, a film's efficiency would be 6.1%.", "Without the coupling, by the same functional and shift, absorption would reach 1 per μm at 0.68 eV, which is 0.11 eV above its band gap of 0.57 eV; the spread between polarisations would be 0.24 eV; at 589 nm the absorption would be 27 per μm and the index 2.41; a film's efficiency would be 16.8%.", "The remaining notes are on the crystal's structure and ground state.", "In r²SCAN+rVV10, a gap as narrow as this crystal's is often half the real one, or less."]}, "run_times": {"this_property": ["r²SCAN single point, 2 runs (5 atoms): 3 s (50 k-points) and 6 s (243 k-points) on 4 vCPUs (AMD EPYC).", "r²SCAN single point with band energies, 2 runs (5 atoms, 144 k-points): 6 s (bands at 13 k-points) and 9 s (bands at 70 k-points) on 4 vCPUs (AMD EPYC).", "HSE06 single point (5 atoms, 72 k-points): 27 s on 16 vCPUs (Intel Xeon).", "r²SCAN+SOC single point with band energies (5 atoms, 72 k-points, with a search for the band edges over many further k-points): 48 s on 16 vCPUs (AMD EPYC).", "r²SCAN+SOC ground state and band symmetries (5 atoms, 144 k-points): 42 s on 16 vCPUs (Intel Xeon).", "r²SCAN+SOC single point with independent-particle optics (5 atoms, 243 k-points, 6,561-point k-mesh for the optics, 116 empty bands): 38 min on 16 vCPUs (Intel Xeon).", "r²SCAN single point with independent-particle optics (5 atoms, 243 k-points, 6,561-point k-mesh for the optics, 58 empty bands): 2.5 min on 16 vCPUs (Intel Xeon).", "r²SCAN single point with independent-particle optics (5 atoms, 243 k-points, 58 empty bands, k·p interpolation between the k-points): 8.5 min on 4 vCPUs (Intel Xeon).", "Together these used 12 vCPU-hours."]}}